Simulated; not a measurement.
{"formula": "Co2NiSb6", "space_group": "P-31m", "property": "optical response and colour of a metal", "method": {"name": "r²SCAN", "program": "dft", "known_error": "In our tests on 21 metals, its reflectance near 633 nm missed the measured one by 4 percentage points in the median, but by 19 to 28 in copper, TiN and AuAl₂, and in an earlier test by 38 in VN."}, "notes": ["The spectrum is that of independent particles, without local fields or spin–orbit coupling. The free electrons' damping isn't calculated, but taken as 0.1 eV. The transitions between bands are smeared by 0.1 eV, and their lifetimes, which would smooth peaks and dips, are left out.", "A reflectance is a flat surface's at normal incidence, and the colour is that of its mirror reflection in daylight. They and ε are means over polarisations. The film is free-standing and has that mean ε, and the sunlight is AM1.5G. The sphere is far smaller than the wavelength, and a value for a range is a mean over photon energy.", "The lowest plasmon is taken as the first energy at which ε₁ rises through zero with an ε₂ under 2, or under 5 if that zero is sharp. The strongest peak of energy loss can lie far higher. Over 8 eV ε₁ often grazes zero, so the plasmon can be many eV wide, and another zero could have counted. Its energy hasn't been tested against measurement.", "The remaining notes are on the crystal's structure and ground state.", "r²SCAN puts the magnetic metals Cr, Fe and Co too low in energy beside many of their compounds, so one that has been made can seem unstable, most of all where that element is among its competing phases."], "values": {"unscreened_plasma_energy_of_free_electrons_eV": 3.91, "least_unscreened_plasma_energy_over_polarisations_eV": 3.61, "polarisation_of_plasmon_and_onset": "along c", "lowest_plasmon_eV": 16.67, "interband_onset_eV": null, "reflectance_percent": {"450 nm": 63, "550 nm": 62, "633 nm": 63, "650 nm": 63}, "permittivity_at_633_nm": {"ε1": 3.6, "ε2": 41}, "interband_ε2": {"0.5 eV": 36, "0.75 eV": 28, "1 eV": 25, "1.25 eV": 25, "1.5 eV": 30, "2 eV": 39, "3 eV": 20, "5 eV": 6.6}, "colour_CIELAB": {"L*": 83, "a*": 1, "b*": -1, "C*": 1}, "sunlight_absorbed_by_an_opaque_piece_percent": 40, "daylight_through_a_10_nm_film_percent": 12, "width_of_hyperbolic_range_eV": 0.0, "absorption_of_a_small_sphere_in_water_um2_per_um3": {"400 to 700 nm": 9.2, "700 to 1350 nm": 3.1}, "mean_interband_ε2_from_800_to_2500_nm": 27}, "structure": {"cell": {"a": 6.493, "c": 5.126}, "sites": [["Co", "2c", "1/3", "2/3", 0], ["Ni", "1b", 0, 0, 0.5], ["Sb", "6k", 0.3489, 0, 0.2583]], "relaxed_in": "r²SCAN", "starting_structure": "a calculated one from the Alexandria database"}, "ground_state": {"method": "r²SCAN", "program": "dft", "energy_above_hull_meV_per_atom": 107, "magnetic_order": "none"}, "notes_on_the_results": {"notes": ["The free electrons' plasma energy is 3.91 eV (3.6 across c and 4.4 along c). The plasmon is given for light polarised along c, where the crystal conducts best. That polarisation's ε₁ first rises through zero at 0.87 eV, but with an ε₂ of 20 that is too damped to count as a plasmon. The lowest zero that is sharp, or has little loss, is the plasmon at 16.67 eV.", "Up to 8 eV, the mean ε₂ of the transitions between bands has a local peak of 42 at 1.8 eV. For light polarised along c, the ε₂ of the transitions between bands is already over 1 at 0.3 eV, the lowest energy that is looked at, so no onset is given. A clear window, in which it stays under 1 just above the plasmon, is looked for only where the plasmon lies under 5 eV.", "At 633 nm, by axis, ε is −1.4 + 44i across c and 13 + 35i along c. Depending on the polarisation, it reflects 66% across c and 58% along c, a contrast of 7 points by the unrounded values.", "The absorption of a small sphere of it in water has no strong, clear peak between 0.5 and 5 eV, but rises to 73 μm² per μm³ by 5 eV. The sphere's plasmon needs ε₁ near −3.5 and a small ε₂.", "From 1.94 eV to 2.52 eV, ε₁ is negative for one polarisation and positive for another, and that is the widest of several such stretches. But to count as hyperbolic it has to be larger in size than ε₂ in both, and no such range is 0.05 eV wide. Within that stretch it comes nearest at 2.16 eV, where ε is −5.9 + 32i across c and 10 + 35i along c."]}, "run_times": {"this_property": ["r²SCAN single point with independent-particle optics (9 atoms, 441 k-points, 141 bands, k·p interpolation between the k-points): 2.2 min on 4 vCPUs (Intel Xeon)."]}}